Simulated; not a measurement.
{"formula": "ScNiIrZn", "space_group": "Pmmm", "property": "electric field gradients and quadrupole couplings", "method": {"name": "r²SCAN", "program": "our DFT code", "known_error": "These runs use's own PAW data, which differ from the ground state's."}, "notes": ["The gradients are for atoms at rest. Vzz is the tensor's principal value of largest size. A coupling is the size of eQVzz/h, for the isotope's tabulated quadrupole moment Q (Stone, IAEA, INDC(NDS)-0833, 2021).", "Spin–orbit coupling is left out, which can move the gradients at and beside Ir. In our tests it moved some heavy elements' by next to nothing, and Bi's in Bi₂Se₃ by over half."], "caution": "Some of these results are doubtful; see the notes after them.", "structure": {"cell": {"a": 3.484, "b": 4.024, "c": 4.039}, "sites": [["Sc", "1a", 0, 0, 0], ["Ni", "1d", 0.5, 0, 0.5], ["Ir", "1f", 0.5, 0.5, 0], ["Zn", "1g", 0, 0.5, 0.5]], "relaxed_in": "r²SCAN", "starting_structure": "a calculated one from the Alexandria database"}, "values": {"sites": {"Sc": {"Vzz_1e21_V_per_m2": 2.71, "asymmetry": 0.18, "isotope": "45Sc", "quadrupole_coupling_size_MHz": 14.4, "highest_NQR_line_MHz": 3.08}, "Ni": {"Vzz_1e21_V_per_m2": 2.93, "asymmetry": 0.51, "isotope": "61Ni", "quadrupole_coupling_size_MHz": 11.5, "highest_NQR_line_MHz": 5.99}, "Ir": {"Vzz_1e21_V_per_m2": -19.7, "asymmetry": 0.3, "Vzz_axis": "along c", "isotope": "191Ir", "quadrupole_coupling_size_MHz": 388, "highest_NQR_line_MHz": 197}, "Zn": {"Vzz_1e21_V_per_m2": 2.83, "asymmetry": 0.68, "isotope": "67Zn", "quadrupole_coupling_size_MHz": 8.35, "highest_NQR_line_MHz": 2.33}}}, "ground_state": {"method": "r²SCAN", "program": "our DFT code", "energy_above_hull_meV_per_atom": 101, "magnetic_order": "none"}, "notes_on_the_results": {"notes": ["By Löwdin's projections in our DFT code, Ir's d orbitals hold 8.33 electrons, and dxy + dx²−y² − (dxz + dyz)/2 − dz² is −0.04, with z along the axis of Vzz. These counts move charge from anions to cations, so they compare only between sites with like neighbours, and to about 0.03 electron. A positive imbalance makes Vzz more positive, but uneven p orbitals, which aren't counted, often outweigh it.", "The gradient at Ir is less sure than the known error says.", "The gradient at Ni is less sure than the known error says. In our repeats of gradients over 0.3 × 10²¹ V/m² that passed our other checks, our DFT code's and VASP's sizes differed by over a quarter at 17 of 48 sites of Ni, against 4% of the sites of most other elements.", "At Sc, Ni and Zn, a coarser mesh of k-points may change the gradient by up to a quarter, or by 0.04 × 10²¹ V/m² where it is small."]}, "run_times": {"this_property": ["Our DFT code, r²SCAN single point with electric field gradients (4 atoms, 17,480 k-points): 4.2 min on 4 vCPUs (Intel Xeon).", "Our DFT code, r²SCAN single point with electric field gradients on a coarser k-mesh as a check (4 atoms, 6,936 k-points): 55 s on 4 vCPUs (Intel Xeon).", "Our DFT code, r²SCAN single point (4 atoms, 3,696 k-points): 24 s on 4 vCPUs (AMD EPYC).", "Together these used 22 vCPU-minutes."]}}